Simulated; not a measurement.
{"film": "amorphous Ga–Zn oxide (Ga:Zn = 1:1)", "defect": "one H in an oxygen vacancy", "method": "Plane-wave PAW DFT in VASP 6.6.1, with the potentials In_d, Ga_d_GW, Zn, O and H, at 450 eV, in a periodic amorphous cell of about 72 metal atoms, made self-consistent at the one k-point (¼, ¼, ¼). Each run begins with a rough one in PBEsol, which in a charged cell gives a BRMIX warning, as it starts from neutral atoms. Every run is a single point at a structure that r²SCAN relaxed in our DFT code, in a cell that a learned potential had quenched. A defect's structure is a minimum from a search about one site. It needn't be the lowest there, nor its charge the stable one. The cell has one defect for about 100 O, and a uniform background cancels any charge. Its O are matched to the perfect film's by the least movement, which also names any vacant site, and a distance from the defect is from the nearest of that site and its H. r²SCAN and LAK are meta-GGAs, and HSE06 is a screened hybrid. A shift is a core electron's binding energy, as XPS sees it, less its element's mean in the perfect cell. An initial-state shift has no hole, and is that of the depth of r²SCAN's 1s level, for the metals too. A shift with the hole comes from the cost in total energy of taking an electron from one atom's O 1s, In 3d, Ga 2p or Zn 2p shell and out of the cell, while the valence electrons relax, without spin, and the atoms and the other core electrons are held. That cost less the 1s level's depth is set against its mean over eight O, or two atoms of that metal, drawn at random from the perfect cell, and the difference is added to the initial-state shift. A defect's cell is aligned with the perfect one on the levels of the half of the atoms that lie furthest from the defect. The atoms described are any hydroxyl's O, the nearest metal to any H on metal and, where electrons are trapped, the nearby metal or pair of metals whose spheres gain most s electrons in r²SCAN. Beside an H, those must also match the metals that hold the electrons in our DFT code. If that leaves no O or no metal, the most changed one is added, which is that within 4 Å whose 1s level the defect moves most, up or down. In, Ga and Zn count as bonded to O within 2.65, 2.35 and 2.5 Å, and to H within 2.45, 2.2 and 2.25, and H to O within 1.3.", "film's_making": "The film is modelled by 8 cubic, periodic and stoichiometric cells of 162 atoms, with no surface and no hydrogen of their own. A learned potential cooled each from a melt, at 10 K/ps from 1,900 to 700 K, at no pressure. r²SCAN relaxed the cells to zero pressure, though a cube keeps a shear stress of about 1 GPa, and aged them: it put a vacancy (neutral, and +2) or a proton at each O, or a hydride beside each metal atom, relaxed, undid that and relaxed again, and kept any form that was over 0.04 eV lower with no O–O or metal–metal bond. A wider search can still find lower ones. A sputtered or ALD film isn't made so, and its structure may differ.", "known_errors": "An initial-state shift can have the wrong sign beside a defect: in our first 450 or so defects, r²SCAN's hole added 0.4 to 1.0 eV at a hydroxyl, and took 0.3 to 1.0 eV from a metal with trapped electrons, 0.2 ± 0.1 from a hydride's metal and 0.1 ± 0.2 from an O beside a vacancy. Beside a charged defect that was alone, with no free carriers, the shifts would be roughly 0.2 eV higher for each positive charge and lower for each negative one, which can be 100% of them, and that isn't added. The few drawn atoms leave the zero of the shifts with a hole unsure by about 0.04 eV, or 8% of a shift of 0.5 eV. In five defects' cells, a cutoff of 600 eV or four k-points moved r²SCAN's shifts by at most 0.01 eV, or 2% of their mean size. Between gases, such shifts were within about 5% of those of PySCF with all electrons, though each metal had only two or three gases. No larger cell was tried, and no second code has repeated a film.", "lab_check": "Against hydroxyls' measured O 1s shifts in eight crystalline hydroxides and oxyhydroxides, r²SCAN's were 14% (0.16 eV) off on average, mostly too small, which passes our bar of 25%. LAK's and HSE06's were 12% off. In amorphous InGaZnO₄, ZnGa₂O₄ and ZnAl₂O₄, seven separations of O 1s from a metal's line, less the same in that metal's own oxide, were 92% (0.23 eV) off in r²SCAN, which misses that bar, though the sources themselves scatter by 0.1 to 0.3 eV. The shifts of metal–metal bonds in GaSe and InSe had the right sign and were 33% too small, but are too few for a test. No shift at a vacancy or a hydride was checked.", "series": "XPS shifts: single H atoms in oxygen vacancies in amorphous Ga–Zn oxide (Ga:Zn = 1:1)", "cell": {"name": "cell 7, site 116", "atoms_with_no_defect": "Ga36 Zn36 O90", "side_Å": 12.69, "film's_density_g/cm³": 5.17}, "charge": "−1", "hydrogen_is": "H on metal", "metals_about_the_vacant_site_in_the_perfect_film": "Ga2Zn", "atoms_within_4_Å_of_the_defect_or_described_below,_by_their_numbers_in_this_cell,_xyz_in_Å": "the vacant site: -1.20 0.80 0.13; H 161: 0.00 0.00 0.00; Ga 8: -0.63 0.90 1.22; Zn 60: -0.75 -0.63 -1.41; Ga 9: -2.51 2.01 0.03; O 90: 0.82 -1.86 -1.34; O 76: 2.02 -0.61 1.39; O 156: -0.79 -0.56 2.52; Ga 24: 2.10 -1.71 -0.01; O 102: -0.16 0.76 -2.62; O 138: -2.64 2.28 -1.85; O 74: 0.74 1.97 1.96; O 125: -2.67 -1.25 -1.56; O 126: -4.28 1.36 0.33; O 154: -1.25 -2.87 0.22; O 97: -2.84 3.62 1.05; Ga 12: -1.19 2.21 -3.01; Zn 57: 1.20 -1.11 3.06; Zn 47: 2.51 1.16 2.11; O 122: -1.50 2.00 3.40; Zn 45: -0.88 -2.64 2.13; Ga 5: -0.17 -3.45 -1.23; Ga 35: -3.04 -2.42 -0.11; Ga 18: -1.94 0.26 3.83; Zn 46: -4.66 0.06 1.77; O 123: 2.73 -0.06 -2.88", "about_this_form": ["Its H is bonded as at charge +1, and metals nearby trap the two further electrons. Except in Ga-rich films with no In, such forms nearly always lie over their site's form at +1 in HSE06, even with the Fermi level at the conduction edge."], "atoms": [{"line": "O 1s of atom 76", "is": "the most changed O within 4 Å", "neighbours_(and_how_many_O_each_metal_has)": "Ga at 1.79 Å (4 O), Zn at 1.92 Å (4 O), Zn at 1.97 Å (4 O)", "from_the_defect_Å": 2.52, "in_the_perfect_film": "Ga at 1.84 Å (4 O), Zn at 2.01 Å (4 O), Zn at 2.04 Å (4 O), Ga at 2.22 Å (5 O)", "moved_from_there_Å": 0.49, "initial-state_shift_in_r²SCAN_eV": -0.28, "of_which_the_change_from_the_perfect_film_eV": -0.83, "shift_with_the_hole_eV": {"r²SCAN": -0.23, "LAK": -0.24, "HSE06": -0.24}}, {"line": "Ga 2p of atom 8", "is": "a metal with a share of the trapped electrons", "neighbours": "O at 1.89 and 1.96 Å; H at 1.64 Å; nearest metal Ga at 2.49 Å", "from_the_defect_Å": 1.23, "in_the_perfect_film": "O at 1.83, 1.86, 1.89, 1.99 and 2.22 Å; nearest metal Ga at 2.87 Å", "moved_from_there_Å": 0.61, "s_electrons_gained_in_r²SCAN": 0.11, "initial-state_shift_in_r²SCAN_eV": 0.32, "of_which_the_change_from_the_perfect_film_eV": 0.11, "shift_with_the_hole_eV": {"r²SCAN": -0.22, "LAK": -0.22, "HSE06": -0.24}}, {"line": "Ga 2p of atom 9", "is": "a metal with a share of the trapped electrons", "neighbours": "O at 1.91, 1.91 and 1.94 Å; nearest metal Ga at 2.49 Å", "from_the_defect_Å": 1.78, "in_the_perfect_film": "O at 1.84, 1.84, 1.86 and 1.87 Å; nearest metal Zn at 3.13 Å", "moved_from_there_Å": 0.25, "s_electrons_gained_in_r²SCAN": 0.12, "initial-state_shift_in_r²SCAN_eV": 0.11, "of_which_the_change_from_the_perfect_film_eV": -0.1, "shift_with_the_hole_eV": {"r²SCAN": -0.28, "LAK": -0.27, "HSE06": -0.29}}], "other_atoms_within_4_Å": {"columns": "the atom (and its neighbours), its distance from the defect in Å, its initial-state shift in r²SCAN, and the change in that from the perfect film, in eV", "rows": ["Zn 60 (3 O and 1 H, was 4 O) 1.72 0.63 0.68", "O 90 (Ga2Zn) 2.44 -0.05 0.00", "O 156 (Ga2Zn2) 2.70 0.27 0.23", "Ga 24 (4 O) 2.71 0.26 -0.26", "O 102 (Ga2Zn) 2.73 0.11 0.19", "O 138 (Ga2Zn) 2.86 0.07 -0.12", "O 74 (Ga2Zn) 2.88 -0.05 -0.23", "O 125 (Ga2Zn) 3.04 0.48 0.23", "O 126 (GaZn3) 3.13 0.20 -0.34", "O 154 (Ga2Zn) 3.14 0.28 0.20", "O 97 (Ga2Zn2, was Ga2Zn) 3.39 0.10 -0.13", "Ga 12 (4 O) 3.45 -0.05 0.10", "Zn 57 (4 O) 3.47 0.30 -0.11", "Zn 47 (4 O) 3.47 -0.23 -0.27", "O 122 (Ga3) 3.49 -0.11 -0.16", "Zn 45 (4 O) 3.50 0.21 0.24", "Ga 5 (4 O) 3.66 -0.04 0.09", "Ga 35 (4 O) 3.71 0.27 0.17", "Ga 18 (4 O) 3.81 0.05 0.00", "Zn 46 (4 O) 3.89 0.40 -0.09", "O 123 (Ga2Zn) 3.97 0.20 0.08"]}, "initial-state_shifts_in_r²SCAN_of_the_cell's_89_O": {"mean_change_from_the_perfect_film_of_the_12_within_4_Å_eV": -0.08, "greatest_eV": {"here": 0.76, "at_the_same_sites_in_the_perfect_film": 0.78}, "number_over_+0.8_eV": {"here": 0, "at_the_same_sites_in_the_perfect_film": 0}}, "rough_addition_to_the_shifts_beside_the_defect_if_it_were_alone,_with_no_background_or_free_carriers,_as_a_point_charge_in_the_film's_calculated_static_permittivity_eV": -0.24, "mean_seconds_for_one_hole_on_16_vCPUs,_with_the_last_two_starting_from_r²SCAN's_orbitals": {"the start in PBEsol": 232, "r²SCAN": 288, "LAK": 318, "HSE06": 2555}, "run_times": ["r²SCAN ground state, with core levels and field gradients, in VASP, 2 runs (162 atoms): 645 to 921 s each on 16 vCPUs (AMD EPYC).", "single points with a core hole in r²SCAN, then LAK, then HSE06, in VASP, 3 runs (162 atoms): 3,331 to 3,429 s each on 16 vCPUs (AMD EPYC, Intel Xeon).", "LAK ground state, with core levels and field gradients, in VASP (162 atoms): 514 s on 16 vCPUs (AMD EPYC).", "HSE06 ground state, with core levels and field gradients, in VASP (162 atoms): 2,212 s on 16 vCPUs (AMD EPYC)."]}